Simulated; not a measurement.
{"formula": "Sc3PdS", "space_group": "Cmcm", "property": "optical response and colour of a metal", "method": {"name": "r²SCAN", "program": "dft", "known_error": "In our tests on 21 metals, its reflectance near 633 nm missed the measured one by 4 percentage points in the median, but by 19 to 28 in copper, TiN and AuAl₂, and in an earlier test by 38 in VN."}, "notes": ["The spectrum is that of independent particles, without local fields or spin–orbit coupling. The free electrons' damping isn't calculated, but taken as 0.1 eV. The transitions between bands are smeared by 0.1 eV, and their lifetimes, which would smooth peaks and dips, are left out.", "A reflectance is a flat surface's at normal incidence, and the colour is that of its mirror reflection in daylight. They and ε are means over polarisations. The film is free-standing and has that mean ε, and the sunlight is AM1.5G. The sphere is far smaller than the wavelength, and a value for a range is a mean over photon energy. The dip is the lowest clear local minimum from 390 to 750 nm, and its place is only rough.", "The lowest plasmon is taken as the first energy at which ε₁ rises through zero with an ε₂ under 2, or under 5 if that zero is sharp. The strongest peak of energy loss can lie far higher. Over 8 eV ε₁ often grazes zero, so the plasmon can be many eV wide, and another zero could have counted. Its energy hasn't been tested against measurement."], "structure": {"cell": {"a": 3.535, "b": 11.79, "c": 9.572}, "sites": [["Sc", "4c", 0, 0.0729, 0.25], ["Sc", "8f", 0, 0.354, 0.0749], ["Pd", "4c", 0, 0.7469, 0.25], ["S", "4a", 0, 0, 0]], "relaxed_in": "r²SCAN", "starting_structure": "a calculated one from the Open Quantum Materials Database"}, "values": {"unscreened_plasma_energy_of_free_electrons_eV": 2.42, "least_unscreened_plasma_energy_over_polarisations_eV": 1.54, "polarisation_of_plasmon_and_onset": "along a", "lowest_plasmon_eV": 12.56, "interband_onset_eV": null, "reflectance_percent": {"450 nm": 30, "550 nm": 40, "633 nm": 51, "650 nm": 52}, "permittivity_at_633_nm": {"ε1": -3.2, "ε2": 11}, "dip_in_reflectance": {"wavelength_nm": 460, "reflectance_percent": 30}, "interband_ε2": {"0.5 eV": 48, "0.75 eV": 39, "1 eV": 36, "1.25 eV": 27, "1.5 eV": 19, "2 eV": 9.9, "3 eV": 8.3, "5 eV": 7.5}, "plasmonic_quality_−ε1/ε2_at_633_nm": 0.3, "colour_CIELAB": {"L*": 70, "a*": 7, "b*": 13, "C*": 15}, "sunlight_absorbed_by_an_opaque_piece_percent": 49, "daylight_through_a_10_nm_film_percent": 47, "width_of_hyperbolic_range_eV": 0.0, "absorption_of_a_small_sphere_in_water_um2_per_um3": {"400 to 700 nm": 22, "700 to 1350 nm": 6.5}, "mean_interband_ε2_from_800_to_2500_nm": 33}, "ground_state": {"method": "r²SCAN", "program": "dft", "energy_above_hull_meV_per_atom": 41, "magnetic_order": "none"}, "notes_on_the_results": {"notes": ["The free electrons' plasma energy is 2.42 eV (3.4 along a, 1.9 along b and 1.5 along c). The plasmon is given for light polarised along a, where the crystal conducts best. That polarisation's ε₁ first rises through zero at 0.46 eV, but with an ε₂ of 50 that is too damped to count as a plasmon. The lowest zero that is sharp, or has little loss, is the plasmon at 12.56 eV.", "Up to 8 eV, the mean ε₂ of the transitions between bands has a local peak of 9.5 at 3.3 eV. For light polarised along a, the ε₂ of the transitions between bands is already over 1 at 0.3 eV, the lowest energy that is looked at, so no onset is given. A clear window, in which it stays under 1 just above the plasmon, is looked for only where the plasmon lies under 5 eV.", "At 633 nm, depending on the polarisation, it reflects 53% along a, 50% along b and 48% along c, a contrast of 5 points.", "Between 0.5 and 5 eV, a small sphere of it in water absorbs with its most prominent peak at 2.31 eV, where its cross-section for each volume is 28 μm² per μm³ and ε is −1.6 + 6.6i for the polarisation that absorbs most. By 5 eV that cross-section has risen further, to 62. The sphere's plasmon needs ε₁ near −3.5 and a small ε₂.", "From 5.14 eV to 5.68 eV, ε₁ is negative for one polarisation and positive for another, and that is the widest of several such stretches. But to count as hyperbolic it has to be larger in size than ε₂ in both, and no such range is 0.05 eV wide. Within that stretch it comes nearest at 5.48 eV, where ε is −0.33 + 7.6i along a, −0.60 + 6.3i along b and 0.33 + 6.6i along c."]}, "run_times": {"this_property": ["r²SCAN single point with independent-particle optics (10 atoms, 288 k-points, 144-point k-mesh for the optics, 157 bands, k·p interpolation between the k-points): 1.9 min on 4 vCPUs (AMD EPYC)."]}}